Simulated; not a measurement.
{"formula": "Hf4Fe4Ge7", "space_group": "I4/mmm", "property": "magnetic moments under pressure", "method": {"name": "r²SCAN, from cells of slightly less and more volume with the shape and atoms relaxed, at 0 K", "program": "dft", "known_error": "In our tests of r²SCAN on three strongly magnetic metals, the net moment's fall with pressure was within 12% of the measured one in two of them, but three times too small in YFe₂, and in 29 crystals whose d ln m/d ln V was 1 or more, another meta-GGA found no magnetic order in half, and typically differed by a factor of two in the rest."}, "notes": ["The values leave out spin–orbit coupling.", "The remaining notes are on the crystal's structure and ground state.", "r²SCAN puts the magnetic metals Cr, Fe and Co too low in energy beside many of their compounds, so one that has been made can seem unstable, most of all where that element is among its competing phases.", "r²SCAN can give a metal moments that are too large, or that the real one lacks, and can choose the wrong order."], "structure": {"cell": {"a": 13.399, "c": 5.129}, "sites": [["Hf", "8h", 0.3635, 0.3635, 0], ["Hf", "8i", 0.1934, 0, 0], ["Fe", "16k", 0.1489, 0.6489, 0.25], ["Ge", "4e", 0, 0, 0.2498], ["Ge", "8h", 0.2043, 0.2043, 0], ["Ge", "8i", 0.4066, 0, 0], ["Ge", "8j", 0.2138, 0.5, 0]], "relaxed_in": "r²SCAN", "starting_structure": "a calculated one from the Materials Project"}, "values": {"log_moment_slope_with_log_volume": 1.73, "hydrostatic_bulk_modulus_GPa": 140}, "ground_state": {"method": "r²SCAN", "program": "dft", "energy_above_hull_meV_per_atom": 10, "magnetic_order": "antiferromagnetic"}, "notes_on_the_results": {"notes": ["With 2% less and more volume (steps of 0.02 in ln V), and the shape and atoms relaxed, in the same magnetic order, the pressure changes by +2.93 and −2.67 GPa, which is a bulk modulus of 140 GPa. Each 1% of volume changes a by 0.34% and c by 0.32%.", "The integral of the spin density's size, which is 0.72 μB per atom, changes by −3.58% when squeezed and by +3.33% when stretched, so d ln m/d ln V is 1.73."]}, "run_times": {"this_property": ["r²SCAN relaxation in a fixed cell, 5 runs (60 atoms, 108 k-points, spin-polarised): from 2.1 min (2 steps) to 8.4 min (3 steps) on 16 vCPUs, summing to 26 min."]}}